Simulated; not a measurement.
{"fragment": "AlH(CH3)2F", "formula": "AlC2H7F", "face": "RhAl(110)", "about": "Part of a network of reactions for the thermal atomic layer deposition of RhAl on itself. The slab was cut from the crystal at rev-vdW-DF2's lattice (a = 2.990 Å), and is 6.4 Å thick, with its lowest 50% of atoms held and Al and Rh outermost. In rev-vdW-DF2 it had the lowest surface energy of 8 endings of 5 low-index faces that aren't polar, each in its smallest cell, at chemical potentials midway between those of the film's equilibria with its two neighbouring solids. In rev-vdW-DF2's tests of this slab with Cl, CO and an adatom, a finer k-mesh than the energies' moved an energy of adsorption by up to 0.04 eV (2.3%), a wider cell (where the site was the same) by 0.009 eV (0.5%), and more held layers by 0.06 eV (3.7%), where the percentages are of those energies' mean size.", "method": "Plane-wave PAW DFT. rev-vdW-DF2 made the structures and vibrations, from starts that learned potentials proposed, and r²SCAN+rVV10, optB88-vdW and RPBE are single points on those structures. optB88-vdW is close kin to rev-vdW-DF2, so their agreement shows little, and RPBE has no dispersion, so it binds large fragments too weakly. A star marks what is adsorbed. Each fragment is alone in its cell on a clean face, where a film that grows is crowded and rough. Energies are electronic, with no zero-point energy unless they say so. The slab is Al32Rh32, with its lowest 32 atoms held, in a cell of 1.01 nm² by 25 Å, with a dipole correction. Its k-mesh is 2×2 shifted for structures and 3×3 for energies, which are extrapolated from a Gaussian smearing of 0.2 eV. Each energy had a search for lower electronic states. rev-vdW-DF2's also tested for a magnet, and the other methods have spin only where it found one. Free molecules and solids were relaxed in rev-vdW-DF2 too, in cells and meshes of their own, and each method has one cutoff for them and the slab. Atoms count as bonded within 1.22 times the sum of their covalent radii plus 0.1 Å, and hollows of different stacking aren't told apart. Wavenumbers are with the slab held still, so by the reduced mass the stretch of a bond to one of its atoms is too low, by up to about half where that atom is much the lighter.", "search": "The learned potential PET-MAD relaxed 112 starts, which were made by docking it at random sites. It then tried 64 changes to the lowest. Another learned potential relaxed 144 more starts. DFT relaxed 8 of the proposed structures. Its state came from none of those searches' starts, but from a second search or a saddle's descent.", "known_errors": ["Against 9 binding energies of H, O and small molecules on Ru, Rh and Ir, derived from measurements, the mean absolute error was 0.33 eV (29% of the mean size) in rev-vdW-DF2, 0.49 (43%) in r²SCAN+rVV10, 0.33 (29%) in optB88-vdW and 0.29 (25%) in RPBE. In rev-vdW-DF2, all of them were too strong. RPBE's error is mostly that of NH₃ and two alkanes, which it binds too weakly or not at all. In rev-vdW-DF2, 7 differences between them of over 0.2 eV (0.61 on average) were 25% off, and 100% had the right sign. So rev-vdW-DF2 missed our pass mark (0.2 eV and 25%, with differences under 50% off and 85% right in sign). Trends between faces are barely tested. No measured case had a halogen, a precursor or a large ligand, or was on Mo or a compound.", "In all 26 whole reactions that were checked against tabulated enthalpies (of metal halides, carbonyls and RuO₄), all four methods put the way from the gaseous precursor to the film too far uphill, by a mean 1.6 to 1.9 eV a molecule (47% to 57% of the mean size). Their spread doesn't show this error, and how it's shared among the steps is unknown.", "A random 75 early fragments were searched again, about three times as hard and from another seed. In rev-vdW-DF2 that found a state over 0.1 eV lower (3% of a mean formation energy) in 6 of them, by at most 0.8 eV. The larger ones among them had had about 50 to 65 starts on PET-MAD, where later ones have 112."], "first_starts_that_became_something_else_on_PET-MAD": {"Al(CH3)2F* + H*": 39, "AlH(CH3)F* + CH3*": 3, "Al(CH3)2* + F* + H*": 1, "Al(CH3)F* + CH3* + H*": 1}, "in_rev-vdW-DF2": {"bonded": "Al to 2 Al and 2 Rh; C to 1 Rh; F to 1 Al; H to 1 Rh", "bonds_to_the_slab_Å": {"Al1–Rh(s)": [2.54, 2.56], "Al1–Al(s)": [2.8, 3.08], "C2–Rh(s)": [2.27], "F10–Al(s)": [1.91], "H11–Rh(s)": [1.64]}, "own_bonds_Å": {"Al1–C2": 2.3, "Al1–C6": 1.95, "Al1–F10": 1.83}, "bader_charge_e": -0.1, "bader_charges_e": {"Al1": 2.2, "C2": -0.44, "C6": -0.71, "F10": -0.95}, "work_function_eV": {"clean": 5.05, "with_it": 4.82}, "d_band_centre_of_the_bonded_atoms_when_clean_eV": -1.61, "largest_move_of_a_slab_atom_Å": 0.22, "poses_and_their_eV_above_it_on_the_structures_mesh": [["Al to 2 Al and 2 Rh; C to 1 Rh; F to 1 Al; H to 1 Rh", 0.0], ["Al to 1 Al and 1 Rh; F to 1 Al; H to 1 Rh", 0.33]], "structure_Å": "Al1 0.00 0.00 2.00; C2 1.17 1.97 2.19; H3 1.67 1.27 2.88; H4 0.32 2.43 2.72; H5 1.92 2.78 2.08; C6 -0.96 0.10 3.70; H7 -1.78 0.83 3.64; H8 -1.41 -0.87 3.95; H9 -0.31 0.40 4.54; F10 1.50 -1.05 2.06; H11 -0.94 -1.84 1.38; Al(s) 1.77 -1.15 0.17; Al(s) -1.82 1.39 -0.05; Rh(s) 0.81 1.41 0.02; Rh(s) -0.98 -1.09 -0.08"}, "doubts": ["Some of these results are doubtful; see the notes after them."], "notes_on_the_results": {"doubts": ["It is 0.33 eV higher in rev-vdW-DF2 in the lowest pose found with no bond past the usual limit.", "In DFT 4 of its 8 starts didn't stay whole, and the lowest of those became Al(CH3)2F* + H*, so this minimum may be a high and short-lived one, whose energy is no guide to how strongly the face binds it."]}, "run_times": ["a search for a fragment's poses with the learned potential PET-MAD (75 atoms): 486 s on 16 vCPUs (AMD EPYC).", "relaxations with a learned potential, and not DFT (75 atoms): 24 s on one shared H100.", "rev-vdW-DF2 relaxation of a slab, 9 runs (64 to 75 atoms): 21 to 451 s each on 16 vCPUs (AMD EPYC, AMD EPYC 9755, Intel Xeon).", "rev-vdW-DF2 single point on a slab, with a search for lower electronic states, 3 runs (64 to 75 atoms): 12 to 369 s each on 16 vCPUs (AMD EPYC, AMD EPYC 9755).", "r²SCAN+rVV10 single point on a slab, with a search for lower electronic states, 2 runs (64 to 75 atoms): 72 to 273 s each on 16 vCPUs (AMD EPYC, AMD EPYC 9755).", "optB88-vdW single point on a slab, with a search for lower electronic states, 2 runs (64 to 75 atoms): 21 to 70 s each on 16 vCPUs (AMD EPYC, AMD EPYC 9755).", "RPBE single point on a slab, with a search for lower electronic states, 2 runs (64 to 75 atoms): 18 to 51 s each on 16 vCPUs (AMD EPYC, AMD EPYC 9755).", "rev-vdW-DF2 force constants of an adsorbate by finite differences in the DFT code, 2 runs (75 atoms): 576 to 726 s each on 16 vCPUs (AMD EPYC 9755)."]}